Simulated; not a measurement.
{"property": "XPS core-level shifts at a defect", "host": "zinc-blende AlAs", "formula": "AlAs", "space_group": "F-43m", "defect": "O on a site of As", "symbol": "O_As(-1)", "charge": -1, "series": ["Core-level shifts of O in zinc-blende AlAs", "Core-level shifts of the host's atoms around a guest on a site of As in zinc-blende AlAs"], "method": "Every value is calculated by DFT, and not measured, in the plane-wave PAW program VASP 6.6.1. The cell has 216 sites, on a lattice from r²SCAN in our DFT code, with one mean-value k-point, a cutoff of 410 eV and the PAW files Al_GW, As_GW and O. The start is the lowest state of this charge in an earlier search of many sites, shapes and spins, in r²SCAN and HSE06. Its relaxation is in the meta-GGA r²SCAN, as a closed shell. That state's bonds, charges and core levels are used to choose at most three atoms, within 5.5 Å of the defect. On that structure, r²SCAN, the screened hybrid HSE06 and the GGA PBEsol give each one's binding energy as the difference of two total energies (ΔSCF), without and with a whole core hole. Its electron leaves the cell, the valence electrons relax, and the atoms and the other core electrons are held. The hole has no spin, and there is no spin–orbit coupling. Such an energy holds a constant of the PAW file, so only its shift is given, from a reference in the same supercell. Our own code aligns each cell with the perfect one by its far atoms' core levels, and takes out the potential of a charged defect's images, as Kumagai and Oba's point charges (Phys. Rev. B 89, 195205) in the crystal's calculated static permittivity. Bader charges are from critic2, with the smooth valence density summed in the whole density's basins, so they can differ from all-electron ones. The warm-ups start from neutral atoms' density, which in a charged cell draws a harmless warning from VASP's mixer (BRMIX).", "definitions": "A positive shift is to a higher binding energy. It's that between two peaks of one sample, with one Fermi level, in the limit of few defects. A defect that moves the Fermi level also moves all the peaks together, which isn't counted. A charged defect's own potential is counted, with no screening by free carriers or by a nearby defect of the other sign. The initial-state part is from the Kohn–Sham core level in the ground state, and the screening part is the rest, which is negative where the electrons screen the hole better than at the reference. The final state is the one that an SCF with a closed shell reached, and there are no satellites, widths or intensities. Few atoms lie beside a dilute defect, so a shift doesn't show that its peak could be seen. A small v is a vacancy.", "lab_check": "This method missed its lab check, whose mark was a mean miss of 25%. On 36 shifts of a host's atom with one or two known bonds changed, r²SCAN's mean miss was 0.63 eV, or 56% of the measured shifts' mean size (59% in HSE06 and 52% in PBEsol). Of the 34 that were measured at 0.3 eV or more, it gave 33 the right sign and 1 almost no shift, but it gave the smaller shift of Si–H in silicon the wrong sign. All are lines of O, C, Si, Ge or As, so no metal's line was checked, and none was measured at a lone defect in a bulk crystal. They are of the same bond at a surface, at an interface or in a film, where its strain, screening and charge differ. Our shift was too large in 13 of the 14 where our defect was charged (mostly O–H), and too small in 15 of the 22 where it was neutral. On 6 shifts between two forms of a guest, mostly in heavily doped or implanted samples, r²SCAN's mean miss was 2.55 eV (89%), with every sign right. Most of that miss is from two shifts in SiO₂ between forms of opposite charge, which it made about 2.5 times too large.", "known_error": "In our tests in r²SCAN, a cell about twice as large moved 35 shifts at 16 charged defects by a mean 0.02 eV (1.5% of their mean size) and at most 0.08, and 12 shifts at 6 neutral ones by a mean 0.04 eV (6%) and at most 0.15, at a deep defect in silicon. A cutoff of 600 eV with harder PAW files for the light elements moved 20 shifts by a mean 0.01 eV (0.7%). Like atoms' core levels in the perfect cells differ by up to 0.04 eV, and mostly by under 0.01, so a shift of under 0.1 eV means little. Searching 61 defects again, with three times the random moves, found a lower state at 7 of their 183 stable charges (4%).", "notes": ["With one k-point, atoms that should be alike beside a deep defect in silicon can differ in their places and shifts, and the most shifted of them is the one given. This host has shown the same error.", "In our tests on a few gas molecules, the frozen core of this PAW file for Al put two Al 2p shifts a mean 0.15 eV (12%) off all-electron ΔSCF's in PySCF.", "This PAW file for As freezes the shallow 3d shell that holds the hole, which can put its shifts off, above all beside O or F. "], "lines": [{"line": "O 1s", "atom": "O1", "which": "the defect's own O", "neighbours_in_r²SCAN": "3 Al at 1.84 to 1.98 Å", "Bader_charge_in_r²SCAN_e": -1.75, "against": "the line of O_As(+1) in the same crystal", "shift_eV": {"r²SCAN": -1.3, "HSE06": -1.31, "PBEsol": -1.17}, "agreement_between_methods": "The three methods agree on the sign. They span 0.14 eV, or 11% of their mean size.", "parts_in_r²SCAN_eV": {"initial_state": -1.33, "screening": 0.03}, "alignment_and_images_included_in_r²SCAN_eV": -0.45, "reference_sites_in_r²SCAN": [{"neighbours": "3 Al at 1.93 Å", "Bader_charge_e": -1.73}]}, {"line": "Al 2p", "atom": "Al4", "which": "the Al whose bonds the defect changes most, or one of several such, which is on or near a site of its own, 2.0 Å from the nearest part of the defect", "neighbours_in_r²SCAN": "1 O at 1.98 Å, 3 As at 2.62 to 2.86 Å and 1 Al at 2.75 Å", "Bader_charge_in_r²SCAN_e": 1.66, "against": "the line of Al in the perfect crystal", "shift_eV": {"r²SCAN": 0.04, "HSE06": 0.12, "PBEsol": 0.07}, "agreement_between_methods": "The three methods don't settle the sign, as at least one is within 0.1 eV of zero. They span 0.08 eV.", "parts_in_r²SCAN_eV": {"initial_state": 0.1, "screening": -0.06}, "alignment_and_images_included_in_r²SCAN_eV": -0.25, "reference_sites_in_r²SCAN": [{"neighbours": "4 As at 2.46 Å", "Bader_charge_e": 1.99}]}, {"line": "As 3d", "atom": "As8", "which": "the As whose bonds the defect changes most, or one of several such, which is on or near a site of its own, 3.4 Å from the nearest part of the defect", "neighbours_in_r²SCAN": "4 Al at 2.45 to 2.86 Å", "Bader_charge_in_r²SCAN_e": -1.88, "against": "the line of As in the perfect crystal", "shift_eV": {"r²SCAN": -0.61, "HSE06": -0.61, "PBEsol": -0.56}, "agreement_between_methods": "The three methods agree on the sign. They span 0.05 eV, or 8% of their mean size.", "parts_in_r²SCAN_eV": {"initial_state": -0.51, "screening": -0.1}, "alignment_and_images_included_in_r²SCAN_eV": -0.24, "reference_sites_in_r²SCAN": [{"neighbours": "4 Al at 2.46 Å", "Bader_charge_e": -1.99}]}], "structure_in_r²SCAN": {"shape": "One O lies 0.86 Å from a 4-fold site of As, with 3 Al at 1.84 to 1.98 Å. Of the host's other atoms, these have drawn together: Al–Al from 4.02 to 2.75 Å.", "largest_force_eV_per_Å": 0.02, "triplet_above_the_closed_shell_at_this_structure_and_k_point_eV": 1.64, "nearest_and_most_shifted_atoms": {"columns": "atom, x, y and z (Å from the defect's middle), Bader charge (e), and initial-state shift (eV; Al 2p, As 3d and O 1s) from its own site in the perfect crystal, or for one of the defect's own atoms from its reference", "rows": ["O1 0.000 0.000 0.000 -1.75 -1.33", "Al2 -0.953 -0.720 -1.400 +2.12 +0.18", "Al3 1.400 -0.720 0.954 +2.12 +0.19", "Al4 -0.446 1.876 0.447 +1.66 +0.10", "Al5 1.472 2.356 -1.470 +1.26 -0.76", "As6 -2.556 -2.161 -0.269 -2.00 -0.33", "As7 0.269 -2.161 2.557 -2.00 -0.34", "As8 -2.322 0.810 2.322 -1.88 -0.51", "As9 3.064 -2.060 -0.315 -1.99 -0.19", "As10 0.314 -2.060 -3.065 -1.99 -0.19", "As11 2.991 0.696 2.365 -1.97 -0.15", "As12 -2.366 0.694 -2.993 -1.97 -0.16", "Al13 -1.138 -3.579 1.139 +1.99 -0.30", "Al14 -1.151 -0.657 3.889 +1.98 -0.38", "Al15 -3.889 -0.658 1.151 +1.98 -0.38", "As16 -2.379 3.470 -0.312 -1.94 -0.43", "As17 0.313 3.472 2.378 -1.94 -0.43", "As18 0.328 3.668 -3.208 -2.01 -0.45", "As19 3.209 3.671 -0.329 -2.00 -0.44", "Al20 -1.126 5.002 -1.761 +1.98 -0.43", "Al21 1.762 5.004 1.127 +1.98 -0.42"]}, "references": {"O_As(+1)": "One O lies 0.59 Å from a 4-fold site of As, with 3 Al at 1.93 Å."}, "primitive_cell_Å": ["2.8394 -2.8394 0.0000", "-2.8394 0.0000 -2.8393", "2.8394 2.8394 0.0000"], "supercell_matrix": [[-3, -6, -3], [-3, 0, 3], [-3, 0, -3]], "nearest_image_Å": 17}, "run_times": ["r²SCAN relaxation in VASP, with core levels and a triplet's single point, 2 runs (216 atoms): 1,090 to 1,642 s each on 16 vCPUs (AMD EPYC).", "r²SCAN relaxation of the perfect cell in VASP, with core levels (216 atoms): 523 s on 16 vCPUs (AMD EPYC).", "r²SCAN single point in VASP, and its Bader charges in critic2, 3 runs (216 atoms): 420 to 498 s each on 16 vCPUs (AMD EPYC, Intel Xeon).", "r²SCAN single points without a core hole and with each, in VASP, from a semilocal warm-up, 4 runs (216 atoms): 763 to 2,709 s each on 16 vCPUs (AMD EPYC, Intel Xeon).", "HSE06 single point without a core hole, in VASP, from a semilocal warm-up, 3 runs (216 atoms): 1,238 to 1,664 s each on 16 vCPUs (AMD EPYC).", "HSE06 single point with a core hole, in VASP, from a semilocal warm-up, 6 runs (216 atoms): 1,159 to 2,755 s each on 16 vCPUs (AMD EPYC, Intel Xeon).", "PBEsol single points without a core hole and with each, in VASP, from a semilocal warm-up, 4 runs (216 atoms): 350 to 1,213 s each on 16 vCPUs (AMD EPYC, Intel Xeon).", "PBEsol single point without a core hole, in VASP, from a semilocal warm-up (216 atoms): 235 s on 16 vCPUs (AMD EPYC)."]}